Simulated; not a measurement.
{"formula": "Sr6TiO8", "space_group": "Fm-3m", "property": "point defect", "of": {"defect": "Co on Ti's site"}, "method": {"name": "r²SCAN supercell at one k-point, searched from several starting structures in PBEsol, relaxed in VASP, given its energies by single points in our DFT code, corrected for its size, and set against HSE06's band edges", "program": "VASP 6.6.1 for the supercells' structures, with our DFT code for their energies, our DFT code for the band edges and the permittivity, and pydefect 0.10.1 for the correction", "known_error": "Twenty-nine levels of Ti to Cu, nearly all in tetrahedral semiconductors, were 0.2 eV from measured ones on average, but both in gaps of over 3.5 eV were 0.8 too high; formation energies were 0.5 eV off for Schottky and Frenkel pairs, nearly all in halides, and a like calculation of neutral oxygen vacancies was 0.8 eV off. All those tests but the oxygen vacancies' had VASP's energies for the supercells, and not our DFT code's. The cells weren't relaxed again in our DFT code, which would usually change the energies only slightly. A capture's relaxation and emission peak are more sensitive to that."}, "notes": ["The remaining notes are on the crystal's structure and ground state.", "In a wide-gap oxide of Ti, V, Nb, Ta, Mo or W, the gap in r²SCAN is typically 0 to 15% below the measured edge of absorption, by our tests."], "caution": "Some of these results are doubtful; see the notes after them.", "structure": {"cell": {"a": 10.024}, "sites": [["Sr", "24d", 0, 0.25, 0.25], ["Ti", "4a", 0, 0, 0], ["O", "8c", 0.25, 0.25, 0.25], ["O", "24e", 0.203, 0, 0]], "relaxed_in": "r²SCAN", "starting_structure": "a guess, made by putting other elements into a structure that a learned potential had relaxed, and scaling its cell"}, "values": {"host_band_gap_eV": 4.75, "stable_charges": [2, 1, 0, -1, -2, -3], "further_charges_may_be_stable": true, "transition_levels": [{"charges": "+2/+1", "above_valence_band_eV": 0.55, "below_conduction_band_eV": 4.2}, {"charges": "+1/0", "above_valence_band_eV": 1.34, "below_conduction_band_eV": 3.41}, {"charges": "0/-1", "above_valence_band_eV": 2.04, "below_conduction_band_eV": 2.71}, {"charges": "-1/-2", "above_valence_band_eV": 2.92, "below_conduction_band_eV": 1.83}, {"charges": "-2/-3", "above_valence_band_eV": 4.49, "below_conduction_band_eV": 0.25}], "formation_energy_with_fermi_level_at_valence_band_top_eV": {"+3": -0.21, "+2": -0.98, "+1": -0.43, "0": 0.9, "-1": 2.94, "-2": 5.86, "-3": 10.35}, "formation_energy_with_fermi_level_in_mid_gap_eV": 0.57, "growth_for_these_energies": {"favours_the_defect": "most", "chemical_potentials_from_elements_at_0_K_eV": {"Co": -2.21, "Ti": -9.32}, "in_equilibrium_with": ["the phases into which the crystal would decompose, in its place", "O₂ gas at 1000 K and 1 bar", "solid SrO from the Materials Project", "solid Sr₂TiO₄ from the Materials Project", "solid Sr₅Co₄O₁₂ from the Materials Project"]}, "unpaired_electrons": {"+2": 3, "+1": 2, "0": 1, "-1": 4, "-2": 3, "-3": 2}, "capture_of_a_carrier": {"charge_before": -2, "captures": "hole", "zero_phonon_line_eV": 2.92, "relaxation_energy_eV": 1.13, "mean_phonon_energy_meV": 41, "huang_rhys_factor": 27.5, "classical_barrier_to_nonradiative_capture_eV": 0.71, "emission_peak_if_radiative_eV": 1.79, "emission_width_at_300_K_eV": 0.62}}, "ground_state": {"method": "r²SCAN", "program": "our DFT code", "energy_above_hull_meV_per_atom": 74, "magnetic_order": "none"}, "notes_on_the_results": {"notes": ["Charges from +3 to −3 were calculated, in a supercell of 60 atoms whose images lie 10.0 Å apart. There, at one mean-value k-point, away from Γ, VASP relaxed 37 defect structures with PBEsol, and then, with r²SCAN, the best at each charge that the defect held. A relaxation stops, often at its first step in the second functional, once it is predicted to gain under 4 meV more in the first or 8 meV in the second, and that gain is counted. One that runs out of steps may have up to 50 meV left. The size correction (after Kumagai and Oba) uses a static permittivity of 21.", "Aligned by the mean electrostatic potential, HSE06's valence-band top lies 0.73 eV below r²SCAN's, and its conduction-band bottom 0.30 eV above r²SCAN's, whose gap is 3.71 eV with the supercell's settings. Unless it is said below, a deep level stays put while those edges move, so its depth changes by that edge's shift.", "The formation energies and levels are from single points in our DFT code with r²SCAN, at the same k-point, on the structures that VASP relaxed: the perfect cell's and the defect's at charges of +3, +2, +1, 0, −1, −2 and −3. The elements' energies are our DFT code's too, as the chemical potentials are. The structures, the spins, the orbitals that decide which states count and the relaxation that follows a capture are VASP's. So are r²SCAN's own gap and band edges above, and the energy by which the perfect crystal traps a carrier, which therefore compares only roughly with the energies here.", "At a charge of −1, with four unpaired electrons and 78% of the atoms' spin on one Co, it has 6 O at 1.93 to 2.33 Å, where Ti had 6 O at 2.04 Å. At a charge of −2, with three unpaired electrons and 89% of the atoms' spin on one Co, it has 6 O at 2.18 to 2.58 Å, where Ti had 6 O at 2.04 Å. At a charge of 0, with one unpaired electron and 93% of the atoms' spin on one Co, it has 6 O at 1.99 Å, where Ti had 6 O at 2.04 Å. At a charge of +1, with two unpaired electrons and 86% of the atoms' spin on one Co, it has 6 O at 1.94 Å, where Ti had 6 O at 2.04 Å. At a charge of −3, with two unpaired electrons and 94% of the atoms' spin on one Co, it has 4 O at 2.18 to 2.32 Å, where Ti had 6 O at 2.04 Å (of which 2 O are now 3.05 to 3.09 Å away), and lies 0.4 Å off the site, and 2 O atoms have moved 0.7 Å away from the defect's site.", "At a charge of +3 it or the atoms near it can rearrange, but the best such structure that was found misses being stable by 0.77 eV where it comes nearest: it has 6 O at 1.81 to 1.97 Å, where Ti had 6 O at 2.04 Å, and lies 0.3 Å off the site, and 2 O atoms have moved 0.7 Å off their sites, and two O have formed a bond of 1.49 Å.", "These energies put the crystal 74 meV per atom above its competing phases of other formulas, so it is taken as level with them, which narrows the chemical potentials' range or fixes them.", "At a charge of −2 the defect can capture a hole from the valence-band top, which frees 2.92 eV. The atoms then move, by 2.5 amu^½ Å in mass-weighted distance, and give 1.13 eV to phonons, so the emission peaks at 1.79 eV. Of that relaxation, 0.49 eV is the correction for the cell's size, mostly for the ions' polarisation beyond it. The motion and its forces are only those within the cell. By the forces that set off that motion, the phonons' mean energy is 41 meV, and so the Huang–Rhys factor is 28. That makes the band 0.51 eV wide at half its height in the cold, and 0.62 eV at 300 K. The two states' parabolas cross 0.71 eV up, which is the classical barrier to capture without light. Any error in HSE06's gap passes into these energies. Stiff modes rule the phonons' mean energy, so the Huang–Rhys factor is a lower bound. This isn't the light of a transition within Co's own d or f shells, which wasn't calculated. The hole is taken from its band's edge, though by this method it first traps itself in this crystal, by 0.67 eV, which would lower the zero-phonon line by as much. In our tests in GaN, this method's emission peaks were 0.15 to 0.9 eV too low.", "Where Co has a partly filled d or f shell, its levels are less sure, since r²SCAN misplaces such a shell. At a charge of +3 a state with four unpaired electrons lay lowest in PBEsol, but had some of its charge in a band. So the one that was kept, with no unpaired electrons, may be an excited state, and that charge more stable than it seems. That near the conduction-band bottom, and at so high a charge, (−2/−3) may not lie in the gap at all, given the error of the correction for the cell's size.", "O₂ is taken as no richer than at 1000 K and 1 bar, and all else is at 0 K. With the Fermi level less than 0.49 eV above the valence-band top, or less than 1.82 eV below the conduction-band bottom, its energy is below zero, so it would form until it had pushed the Fermi level back. No growth is in equilibrium with so unstable a crystal. Its own atoms' chemical potentials are on average 0.07 eV higher than those that are used, and one element's may be many times that, which would shift the formation energies, but not the levels.", "The level (+2/+1) lies inside r²SCAN's own valence band, and would leave the gap if it moved with that edge to HSE06's. The level (−2/−3) lies inside r²SCAN's own conduction band, and would leave the gap if it moved with that edge to HSE06's. By this method, the last hole at a charge of +2 is bound hardly more deeply, if at all, than one that traps itself in the perfect crystal, which gains 0.67 eV with its self-interaction avoided. So it may belong or pass to the host, and that charge may not be stable. By this method, the last electron at a charge of −3 is bound hardly more deeply, if at all, than one that traps itself in the perfect crystal, which gains 0.81 eV with its self-interaction avoided. So it may belong or pass to the host, and that charge may not be stable. Its structure at a charge of +2 isn't described here, and may differ by bonds that are broken or made. Only the nearest neighbours are listed, so longer bonds may be left out. In such a compound of Ti, HSE06's gap may be too wide as well as too narrow, and the levels' depths err with it. The edges' error also passes into the formation energies of charged states, and of those with a shallow or localised carrier."]}, "run_times": {"this_property": ["Our DFT code, r²SCAN single point (15 atoms, 4×4×4 k-mesh): 6 s on 4 vCPUs (AMD EPYC).", "Our DFT code, HSE06 single point with band energies (15 atoms, 3×3×3 k-mesh, bands at 1 k-point): 20 s on 16 vCPUs (AMD EPYC).", "Our DFT code, r²SCAN single point with band energies (15 atoms, 4×4×4 k-mesh, bands at 4 k-points): 7 s on 4 vCPUs (AMD EPYC).", "Our DFT code, r²SCAN DFPT Γ-point phonons, permittivity and Born charges with their ground state (15 atoms, 4×4×4 k-mesh, further k-points of its own for the field's response): 46 s on 16 vCPUs (AMD EPYC).", "pydefect, finite-size charge corrections, 45 runs: 2 to 3 s each on 4 vCPUs (AMD EPYC), summing to 1.9 min.", "Our DFT code, r²SCAN single point, 8 runs (60 atoms, 1 k-point): from 22 s to 4.4 min (spin-polarised, charged cell) on 4 vCPUs (Intel Xeon), summing to 17 min.", "Its runs, timed or not, include those on the perfect crystal, and any on an element, but not those behind its hull of competing phases."]}}